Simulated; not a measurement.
{"formula": "Li2BeI4", "space_group": "I-42m", "property": "band gap", "method": {"name": "HSE06, without phonons or spin–orbit coupling, but for the values that name the coupling", "program": "dft"}, "notes": ["The change that spin–orbit coupling makes to the gap is from HSE06 made self-consistent with it."], "structure": {"cell": {"a": 6.641, "c": 10.681}, "sites": [["Li", "4c", 0, 0.5, 0], ["Be", "2a", 0, 0, 0], ["I", "8i", 0.2137, 0.2137, 0.13]], "relaxed_in": "r²SCAN+rVV10", "starting_structure": "a calculated one from the Alexandria database"}, "values": {"band_gap_eV": 5.3, "gap_type": "direct", "valence_top_at": "Γ", "conduction_bottom_at": "Γ", "least_direct_gap_eV": 5.3, "band_gap_with_spin_orbit_eV": 4.97, "least_direct_gap_with_spin_orbit_eV": 4.97}, "ground_state": {"method": "r²SCAN+rVV10", "program": "dft", "energy_above_hull_meV_per_atom": 25, "band_gap_eV": 4.74, "band_gap_with_spin_orbit_eV": 4.45, "magnetic_order": "none"}, "notes_on_the_results": {"on_the_method": {"known_error": "In our tests on ten ionic halides to which it gave 4 to 6 eV, HSE06 was 1.1 to 2.6 eV narrower than the measured band gap."}}, "run_times": {"this_property": ["HSE06 single point with band energies (7 atoms, 3×3×3 k-mesh, bands at 6 k-points): 17 s on 16 vCPUs (Intel Xeon).", "HSE06 single point (7 atoms, 16 k-points): 8 s on 16 vCPUs (Intel Xeon).", "HSE06+SOC single point (7 atoms, 16 k-points): 1.7 min on 16 vCPUs (Intel Xeon).", "Together these used 34 vCPU-minutes."]}}